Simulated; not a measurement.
{"formula": "RbUBr6", "space_group": "R-3", "property": "Bader charges", "method": {"name": "r²SCAN+rVV10, with Bader's analysis of the density", "program": "our DFT code", "known_error": "In our tests on over 100 crystals, our DFT code's and VASP's mean charges of an element differed by 0.01 e in the median, and by about 0.3 e at most, in perchlorates, where our DFT code's match a calculation with all the electrons."}, "notes": ["A Bader charge is not an oxidation state: in a salt it's usually smaller, and in an alloy it also counts how the atoms share the space.", "Our own script averages the atoms' charges, and gives any maximum of the density on a bond between two like atoms of a non-metal or metalloid to those atoms.", "The values leave out spin–orbit coupling.", "The remaining notes are on the crystal's structure and ground state.", "A partly filled 5f shell has several states in r²SCAN, and a calculation can end in one that is up to 0.1 eV per atom above the lowest, with another gap and another ranking of the magnetic orders. An order of the 5f electrons can distort a crystal far more here than it really does: in our tests it strained a cubic one by 3.5%.", "The ground state's moments on uranium are the spins alone, without the orbital moments that spin–orbit coupling brings. The real moments on uranium, and their order, may be quite different, or they may vanish.", "r²SCAN puts the filled 5f levels of uranium too high and the empty ones too low, so the real gap may be much wider than r²SCAN's, as it was by 1.5 to 2 eV in our tests of three dioxides.", "With spin–orbit coupling a gap in r²SCAN+rVV10 is usually too narrow, so it needn't be nearer the real one than the gap without.", "r²SCAN+rVV10 can choose the wrong magnetic order, or give one to a crystal that really has none."], "values": {"mean_charges_e": {"Rb": 0.89, "U": 2.26, "Br": -0.53}, "mean_basin_volumes_Å3": {"Rb": 30.6, "U": 18.5, "Br": 37.7}}, "structure": {"cell": {"a": 10.16, "c": 9.24}, "sites": [["Rb", "3a", 0, 0, 0], ["U", "3b", 0, 0, 0.5], ["Br", "18f", 0.0565, 0.2362, 0.6709]], "relaxed_in": "r²SCAN+rVV10", "starting_structure": "a calculated one from the Alexandria database"}, "ground_state": {"method": "r²SCAN+rVV10", "program": "our DFT code", "energy_above_hull_meV_per_atom": 0, "magnetic_order": "antiferromagnetic"}, "notes_on_the_results": {"notes": ["The remaining notes are on the crystal's structure and ground state.", "The crystal's relaxation began in space group C2/m with 8 atoms in the primitive cell, and didn't keep that symmetry, though it ended within 0.03 Å of some that it had lacked."]}, "run_times": {"this_property": ["Our DFT code, r²SCAN+rVV10 single point with Bader charges (16 atoms, 80 k-points, spin-polarised): 70 s on 16 vCPUs (AMD EPYC)."]}}